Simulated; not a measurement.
{"material": "amorphous Hf₆₇Si₁₈Bi₁₅ oxide", "nominal_atomic_percent": {"Bi": 5.13, "Hf": 22.91, "O": 65.81, "Si": 6.15}, "how_its_cells_were_made": "The learned potential PET-MAD-S 1.6 cooled 6 melts of about 101 atoms (starting temperature 4200 to 4500 K) at 93 to 99 K/ps, with its pressure corrected to DFT's, to 45% of their starting temperature, and then to 300 K in a few ps. VASP, in r²SCAN+rVV10 without spin, then relaxed each glass's atoms and volume at 0 K. Springs kept the hot anions from pairing. So fast a quench leaves more disorder than a real glass has, and the composition may really crystallise or unmix.", "cells": 6, "density": {"method": "The volume that VASP's r²SCAN+rVV10 gave after the learned potential's quench.", "known_error": "It was 4% from the measured density (root mean square) in 45 oxide glasses and dense films.", "g_per_cm3": 7.99}, "thermal_conductivity": {"method": "Calculated by the harmonic theory of Allen and Feldman, in r²SCAN+rVV10 without spin, by our plane-wave PAW DFT code. That relaxed each cell's atoms again at its volume, to 0.003 eV/Å, and found its force constants by perturbation theory, at 500 eV and Γ. They were interpolated to 4×4×4 wavevectors, with the long-ranged forces of the Born charges. A mode's diffusivity sums its couplings to the others by the heat flux, and we gave that sum's delta function a Gaussian's standard deviation of 1.1 to 1.2 meV, which is four spacings of the lower half of the modes. The modes have Bose–Einstein statistics, and the structure is frozen at every temperature. Anharmonicity, the long free paths of sound waves, any electrons' heat and a film's interfaces are left out.", "known_error": "It usually reads low, and it failed its check on films. For about 55 bulk oxide glasses at room temperature, it gave a median 0.8 of the measured value, and 0.65 to 1.1 for eight in ten. About a quarter of those were measured as diffusivities, which we multiplied by our own heat capacities. For 19 oxide and nitride films the median was 0.8 too, but that range was 0.5 to 1.6, and it predicted the changes between one laboratory's films no better than assuming none. In–Zn and In–Ga–Zn oxides read 0.45 to 0.75, and no oxide of Hf or Zr could be checked. Other temperatures are nearly unchecked, and the cold values can be much lower still, as Si₃N₄'s was at 100 K.", "numerical_tests": "In tests on three to fourteen oxide cells each, other k-points, a higher cutoff or HSE06 moved the value at 300 K by under 2%. Twice the atoms moved Al₂O₃'s by 2%, and SiO₂'s by −1 ± 8%. VASP's force constants, with our own sum, agreed within 3% in two cells.", "at_300_k_w_per_m_k": 0.663, "its_standard_error_over_the_cells": 0.02, "by_cell_at_300_k_w_per_m_k": {"1": 0.711, "2": 0.674, "3": 0.665, "4": 0.664, "5": 0.682, "6": 0.58}, "thermal_diffusivity_at_300_k_mm2_per_s": 0.288, "by_temperature_w_per_m_k": {"100 K": 0.331, "150 K": 0.452, "200 K": 0.546, "250 K": 0.614, "300 K": 0.663, "400 K": 0.725, "500 K": 0.76, "600 K": 0.781}}, "minimum_thermal_conductivity": {"method": "Cahill and Pohl's formula, for comparison, with the speeds of sound from Voigt's averages of VASP's r²SCAN+rVV10 elastic constants. For those a learned potential proposed how the ions follow a strain.", "known_error": "For about 75 oxides and nitrides, the value at 300 K was a median 1.0 times the measured one, and 0.7 to 1.6 for eight in ten. Such cells' Young's moduli average about a fifth under the measured ones, so the speeds are probably a tenth low.", "longitudinal_and_transverse_speeds_km_per_s": [4.25, 2.26], "at_300_k_w_per_m_k": 0.8, "at_high_temperature_w_per_m_k": 0.87}, "thermodynamics": {"method": "Our harmonic sums over the same r²SCAN+rVV10 modes of our DFT code, at constant volume.", "known_error": "They weren't checked against measurements. They leave out anharmonicity, expansion, the glass transition and the configurational entropy.", "heat_capacity_j_per_g_k": {"100 K": 0.126, "150 K": 0.183, "200 K": 0.228, "250 K": 0.262, "300 K": 0.288, "400 K": 0.322, "500 K": 0.343, "600 K": 0.355}, "vibrational_entropy_at_300_k_j_per_k_and_mole_of_atoms": 20.5, "zero_point_energy_mev_per_atom": 71.5}, "vibrations": {"method": "Our sums over the same harmonic r²SCAN+rVV10 modes and Allen–Feldman diffusivities of our DFT code, with the cells pooled. A participation ratio is 1 where all atoms share a mode's energy equally.", "known_error": "They weren't checked against measurements. In four cells of various glasses, VASP's wavenumbers agreed within about 5 cm⁻¹ (root mean square). So small a cell describes the lowest band poorly, and overstates a localised mode's participation ratio.", "columns": ["per cent of the modes", "their mean diffusivity in mm²/s", "per cent of the conductivity at 300 K", "their mean participation ratio at Γ", "per cent of the infrared intensity at Γ, by the Born charges of every cell"], "by_wavenumber_per_cm": {"0 to 100": [11.8, 0.43, 23.7, 0.2, 1.1], "100 to 200": [18.0, 0.292, 23.7, 0.29, 4.5], "200 to 300": [14.3, 0.234, 14.0, 0.34, 14.4], "300 to 400": [13.0, 0.269, 13.0, 0.32, 21.9], "400 to 500": [13.0, 0.276, 11.6, 0.31, 18.4], "500 to 600": [10.9, 0.273, 8.1, 0.28, 12.9], "600 to 700": [6.8, 0.272, 4.2, 0.23, 6.3], "700 to 800": [4.2, 0.133, 1.0, 0.13, 3.7], "800 to 900": [3.1, 0.078, 0.3, 0.07, 5.2], "900 to 1000": [2.9, 0.093, 0.3, 0.07, 5.9], "1000 to 1100": [1.9, 0.099, 0.1, 0.04, 5.3], "1100 to 1200": [0.2, 0.028, 0.0, 0.03, 0.5]}}, "dielectric_response": {"method": "Perturbation theory in r²SCAN+rVV10 by our DFT code, on a shifted 2×2×2 mesh, with the ions' part from the harmonic modes at Γ. One soft mode can dominate that part in a cell, so these are medians over every cell.", "known_error": "These weren't themselves checked against measurements. In 356 oxide cells both constants were a median 2% above those of a method in VASP, whose static constant erred by about 25% against measured oxides. That one was 1.6 to 1.8 times too high for five of nine films with much La or Zr, and only 0.4 to 0.6 of the four highest measured constants, those of Nb₂O₅, SrTa₂O₆, LaLuO₃ and a bismuth borate.", "electronic_dielectric_constant": 4.12, "static_dielectric_constant": 18.1, "mean_born_charges_e": {"Bi": 4.07, "Hf": 4.91, "O": -2.36, "Si": 3.51}}, "run_times": ["r²SCAN+rVV10 relaxation, perturbation theory with a field and Allen–Feldman sums in our DFT code, 6 runs (97 to 102 atoms): 705 to 941 s each on 16 vCPUs (AMD EPYC)."]}